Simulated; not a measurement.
{"formula": "Rb2CuTaSe4", "space_group": "Fddd", "property": "band gap under pressure", "method": {"name": "r²SCAN+rVV10, from cells of slightly less and more volume with the shape and atoms relaxed, at 0 K", "program": "dft", "known_error": "In our tests of r²SCAN on nine mostly stiff crystals without moments, the gap's dE/d ln V was on average 1.0 eV from the measured one and its dE/dP 7 meV per GPa, though a soft crystal's error per GPa can be many times that."}, "notes": ["The slopes leave out spin–orbit coupling, which can change them.", "The remaining notes are on the crystal's structure and ground state.", "r²SCAN+rVV10 puts Cu's and Ag's filled d levels too high, so such a compound's gap is typically 0.6 to 1.1 eV too narrow, and can close."], "caution": "Some of these results are doubtful; see the notes after them.", "structure": {"origin_choice": 2, "cell": {"a": 5.737, "b": 13.816, "c": 24.436}, "sites": [["Rb", "16g", 0.125, 0.125, 0.4457], ["Cu", "8a", 0.125, 0.125, 0.125], ["Ta", "8b", 0.125, 0.125, 0.625], ["Se", "32h", 0.1198, 0.2747, 0.9314]], "relaxed_in": "r²SCAN+rVV10", "starting_structure": "a measured one from the Crystallography Open Database"}, "values": {"gap_slope_with_pressure_meV_per_GPa": 8.0, "gap_slope_with_log_volume_eV": -0.16, "least_direct_gap_slope_with_log_volume_eV": -0.21, "hydrostatic_bulk_modulus_GPa": 19.8}, "ground_state": {"method": "r²SCAN+rVV10", "program": "dft", "energy_above_hull_meV_per_atom": 0, "band_gap_eV": 2.24, "band_gap_with_spin_orbit_eV": 2.2, "magnetic_order": "none"}, "notes_on_the_results": {"notes": ["With 2% less and more volume (steps of 0.02 in ln V), and the shape and atoms relaxed, the pressure changes by +0.42 and −0.38 GPa, which is a bulk modulus of 19.8 GPa. Each 1% of volume changes a by 0.10%, b by 0.49% and c by 0.41%.", "The r²SCAN+rVV10 gap changes by +3 meV when squeezed and by −4 meV when stretched, so dE/d ln V is −0.16 eV and dE/dP is 8.0 meV per GPa.", "The least direct gap changes by +4 meV when squeezed and by −4 meV when stretched, so its dE/d ln V is −0.21 eV and its dE/dP is 10.7 meV per GPa.", "A slope of under 1 eV in the volume is within the method's error, so even its sign is unsure."]}, "run_times": {"this_property": ["r²SCAN+rVV10 relaxation in a fixed cell, 8 runs (16 atoms, 80 k-points): from 13 s (1 step) to 30 s (4 steps) on 16 vCPUs (AMD EPYC), summing to 2.9 min.", "r²SCAN+rVV10 single point with band energies, 3 runs (16 atoms, 20 k-points, bands at 24 k-points): 10 to 12 s each on 16 vCPUs (AMD EPYC), summing to 33 s.", "Together these used 55 vCPU-minutes."]}}